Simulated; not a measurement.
{"film": "RhAl", "face": "RhAl(110)", "precursor": "RhCl3", "co_reactants": ["AlH3(N(CH3)3)"], "about": "A calculated cycle of thermal atomic layer deposition (ALD), in growth on one face of the film itself, so it says nothing of nucleation on another material. Its values are calculated, and use a measurement only where they say so. The precursor and the process may never have been tried, and volatility wasn't calculated. * marks an adsorbed species, (g) a gas and (s) a solid. Formulas show which atoms are joined, and no multiple bonds.", "caveat": "In rev-vdW-DF2's tests of this slab with Cl, CO and an adatom, a finer k-mesh than the energies' moved an energy of adsorption by up to 0.04 eV (2.3%), a wider cell (where the site was the same) by 0.009 eV (0.5%), and more held layers by 0.06 eV (3.7%), where the percentages are of those energies' mean size.", "series": ["Thermal ALD on RhAl(110) with AlH3(N(CH3)3), in which the metal's precursor changes", "Thermal ALD on RhAl(110) from RhCl3, in which the co-reactant changes", "Thermal ALD from RhCl3 and AlH3(N(CH3)3), in which the film or its face changes"], "conditions": "RhCl3 at 10 Pa for 2 s, then AlH3(N(CH3)3) at 100 Pa for 10 s, each followed by 5 s in vacuum. Single RhCl3 units are in equilibrium with larger molecules, which are taken to land as such units with no barrier.", "method": {"slab": "The slab was cut from the crystal at rev-vdW-DF2's lattice (a = 2.990 Å), and is 6.4 Å thick, with its lowest 50% of atoms held and Al and Rh outermost. In rev-vdW-DF2 it had the lowest surface energy of 8 endings of 5 low-index faces that aren't polar, each in its smallest cell, at chemical potentials midway between those of the film's equilibria with its two neighbouring solids.", "dft": "Plane-wave PAW DFT in our DFT code. Each adsorbed fragment and each step was calculated alone on a slab about 11 to 14 Å wide. Learned potentials proposed poses and paths, and rev-vdW-DF2 gave the structures and the adsorbates' harmonic vibrations. r²SCAN+rVV10, optB88-vdW and RPBE are single points on those. optB88-vdW is close kin to rev-vdW-DF2, so their agreement shows little. RPBE has no dispersion, and can leave a molecule unbound on those structures, which acts as a false barrier to its landing, so its kinetics means little for bulky precursors.", "network": "The steps were listed by rule: the loss of each ligand, the scissions of small fragments, chosen transfers of H and of ligands, and the ways to volatile products. A step outside that list may be faster. A metal complex or silane that any of our cycles doses is taken only in the pose in which it lands, even where a step makes it on the face. Some have a form that is lower by 0.2 to about 2 eV, so such a step can be far too slow. A larger ligand breaks down only by the one or two routes that a rough search with the learned potential PET-MAD found easiest, and takes H in one order. That choice matters: for one Ru precursor, adding other cycles' carbon fragments cut the growth 7 to 600 times, and the precursor's own deposition thousands of times. The co-reactant by itself runs on all this cycle's steps, which depend on the precursor's ligands, so its own deposit, and whether growth counts as self-limited, can differ greatly between cycles on one face.", "rates": "Harmonic transition-state theory, on the adsorbates' own modes less a saddle's lowest, with those under 50 cm⁻¹ raised to that, and ideal gases with their full entropy. There's no tunnelling, and equivalent paths count once. Diffusion and a molecule's landing in its adsorbed state are assumed to have no barrier. An atom joins or leaves a solid, with no barrier, as a bare adatom. On a flat face a lone one usually lies well above the solid, so the last ligand may leave more easily at a real step or island. A metal atom can also do so with one of the face's O, as at a kink, and in a further run with one halogen. Either can give etching, which may or may not be real. Where DFT's layers of a compound film's own elements, or of Al or Zn, gather into islands, atoms also pass straight between those and the solids, which can speed etching as well as growth, though a step's values are a lone adatom's. Other atoms first have to leave theirs.", "simulation": "Our own mean-field rate equations, with 15 sites a nm² and nothing fitted to measurements, ran from the clean face for up to 100 cycles. Residues can go on building up for thousands, so even a growth that isn't marked as still changing may later fall, or stop. By-products never return, one with a metal, Si or B but no C or H leaves no faster than its vapour pressure in that functional allows (where it isn't also a reactant, and the calculated solids and 100 Pa of O2 can make it up; RPBE's is often many powers of ten above the others', and can give false etching), and the face keeps its structure. In a cycle, residues stay on top and block the face, and a solid that their chemical potentials favour is only noted. The precursor was also run by itself, on the steps that all its cycles on this face share, and once more with its metal's carbides, nitrides, oxides and phosphides free to grow and one atomic layer of the film within reach. Any carbon of its own can also become graphite, with no barrier, in a third such run, and in no other. In those three its own O, and its N except on a nitride, are crowded as its other fragments are. No other solid has a surface of its own, so the model can miss the growth of an oxide that ends a real window. The cycles ended sooner only where they repeated exactly, or were very slow to integrate. Any others are marked as still changing if their deposit varied by over 5% plus 0.005 atoms a nm² in the last 30, unless they swing. A swing's mean can depend on the time steps. The metal and each calculated compound of the film's two elements can grow, with no barrier to nucleation or to mixing, though a bare metal atom reaches a compound only through its pure solid, and one atomic layer of the earlier film can react in each cycle, or in the whole of a reactant's run by itself. Many windows rest on that depth. Bare foreign adatoms that are under 1e-20 a site name no solid, unless the face also holds islands of them, or bare carbon chains.", "crowding": "A fragment's binding weakens as in DFT's layers of it, or of one with the same two or more atoms other than H, and steeply beyond the densest, which a small cell can make too sharp for a large ligand. Any other, and NH3, is raised by the layer's spreading pressure times its van der Waals footprint, and if it's volatile by at most its binding. Any attraction in DFT's layers is left out, unless single atoms gather into islands. A gas with a calculated vapour pressure counts as volatile above 1e-4 Pa, a sharp switch that can itself start or stop the growth. Only this cycle's own layers lend their curves, so another cycle on this face may crowd the same fragment differently. A molecule that may lie on top of the layer takes almost no room, so one that evaporates slowly can pile up past a layer. A metal complex's saddle is raised as its reactants are, and any other by the mean of its two sides. There are no hydrogen bonds between unlike species, so NH3 and H2O are hindered too much. In 5678 of our rev-vdW-DF2 calculations of a fragment or a saddle in a layer of another, made after this rule was chosen, the mean rise was 0.52 eV, and 0.80 eV by this rule, whose mean error was 0.50 eV (77% of the rises' mean size). 40% of those layers were of O, CO, Cl or F, and 75% on pure metals. A full layer can jam, since a step's products need their whole size in it, which can give a false lack of growth. Growth can be very sensitive to those sizes: making one residue 7% smaller cut one cycle's a hundredfold, and giving fragments that differ only in H their own sizes, in place of one, moved some onsets by over 200 K, in several functionals alike. The model also assumes that H crowds only H, that bare metal atoms crowd only each other, that a co-reactant's own O, N, halogen, Si, B, Al or Zn species crowd only each other (but for O beside a halide or oxide precursor), and that all the rest crowd each other. In DFT's layers those groups do crowd each other. The assumption stands in for a real layer's defects and for reactions on top of it, so the groups' amounts can add up to more than a real face holds. One further run has a single group. Where a layer was calculated in two cells, and its lone fragment binds more strongly in the wider one than in the narrower, that gain is left out, as is any smaller repulsion. Once off its Al, the alane's amine is crowded with the precursor's residues, on its own layer's curve, but is raised by at most its binding."}, "checks_against_measurements": ["This model missed our pass mark against published processes (70% of each outcome right, and temperatures within 50 K, better than guessing their median and 75% in order). So did an earlier version, whose cases guided its changes. It ran at its own doses, on flat faces, and is fitted to no case, but wasn't built blind to any. Growth counted, self-limited or not, at any temperature that the paper tried, unless one foreign solid stayed favoured. The figures are rev-vdW-DF2's. Its new cases are too few for a pass. Of 6 processes that grew the metal, it grew it in 3, but all of those are just old cases with one more dose. In 6 that grew an oxide or a nitride, it grew no metal, but nothing else either. For 7 precursors, its temperatures of decomposition were a mean 219 K from the published ones (42% of the absolute temperature; +162 K with its sign), or 120 K (23%; +40 K) if their carbon can become graphite, against 85 K for guessing their median. Many of the published ones are only upper bounds, and one is disputed. On the old cases, which are no test of the changes, it grew the metal in 19 of the 24 that did (RPBE in 4, and rev-vdW-DF2 in 2 if every adsorbate crowds every other), and wrongly in 3 of the 11 that didn't. It was off by 78 K (16%; +58 K) in 18 lowest reported temperatures of growth, against 47 K for guessing, and by 267 K (50%; +255 K) in 8 of decomposition, or 126 K (24%; +37 K) with graphite, against 86 K. Temperatures outside 50 to 650 °C count as those ends, and without graphite 9 of the 15 precursors didn't decompose below 650 °C. Most of the processes that grew the metal burn the ligands of Ru, Rh or Ir, and none confirms the model's growth from a chloride, or of a silicide or an aluminide.", "Against the tabulated enthalpies of 26 whole reactions of 12 precursors (halides, carbonyls and RuO₄), for each molecule of precursor, the mean absolute error was 1.57 eV (47% of the mean size) in rev-vdW-DF2, 1.59 (47%) in r²SCAN+rVV10, 1.94 (57%) in optB88-vdW and 1.76 (52%) in RPBE. Every one was too far uphill in every method, so the methods' spread doesn't show this error. VASP repeated three of them in all but RPBE, and was a further 0.05 to 0.36 eV uphill (2% to 13% of the error). In rev-vdW-DF2, 93 differences between them of over 0.3 eV (5.1 on average) were 15% off, and 95% had the right sign. So rev-vdW-DF2 missed our pass mark (0.5 eV and 15%). For 3 that burn two precursors' ligands, the mean absolute error was 5.53 eV (8.9% of the mean size) in rev-vdW-DF2, 4.46 (7.1%) in r²SCAN+rVV10, 5.67 (9.1%) in optB88-vdW and 4.88 (7.8%) in RPBE. So rev-vdW-DF2 missed our pass mark (the same).", "Against 15 barriers of small molecules on Ru, Rh, Ir and NiAl, derived from measurements (three are those of functionals that match molecular beams, one of them RPBE), the mean absolute error was 0.41 eV (46% of the mean size) in rev-vdW-DF2, 0.50 (55%) in r²SCAN+rVV10, 0.35 (39%) in optB88-vdW and 0.16 (18%) in RPBE. On average rev-vdW-DF2 put the 7 from the gas 0.56 eV (77%) too low, the 5 splittings on the surface 0.29 eV (31%) too low and the 3 recombinations 0.28 eV (22%) too high. In rev-vdW-DF2, 29 differences between them of over 0.2 eV (0.87 on average) were 58% off, and 86% had the right sign. So rev-vdW-DF2 missed our pass mark (0.2 eV and 25%, with differences under 50% off and 85% right in sign). RPBE met it. Trends between faces are barely tested. No measured case had a halogen, a precursor or a large ligand, or was on Mo or a silicide.", "Against 9 binding energies of H, O and small molecules on Ru, Rh and Ir, derived from measurements, the mean absolute error was 0.33 eV (29% of the mean size) in rev-vdW-DF2, 0.49 (43%) in r²SCAN+rVV10, 0.33 (29%) in optB88-vdW and 0.29 (25%) in RPBE. In rev-vdW-DF2, all of them were too strong. RPBE's error is mostly that of NH₃ and two alkanes, which it binds too weakly or not at all. In rev-vdW-DF2, 7 differences between them of over 0.2 eV (0.61 on average) were 25% off, and 100% had the right sign. So rev-vdW-DF2 missed our pass mark (0.2 eV and 25%, with differences under 50% off and 85% right in sign). Trends between faces are barely tested. No measured case had a halogen, a precursor or a large ligand, or was on Mo or a compound."], "this_network": {"fragments": 71, "steps": {"with a saddle": 103, "with no saddle on their lowest proposed path": 3, "with an estimated top": 5, "dropped, since a fragment of theirs falls apart by itself": 2}, "layers": 16}, "how_steps_are_given": "Each functional's list is the reaction energy and the barrier (electronic, in eV), and log10 of the rate constant per second at 200, 300 and 400 °C. All are for the bare face, and count from reactants that lie apart, so crowding changes them. A rate is the constant times each reactant's coverage, and a landing's is for one site at its dose's pressure. The bonds and the prefactor are rev-vdW-DF2's, and the prefactor goes with the electronic barrier at 300 °C. The lists of fastest steps rank only scissions, chosen transfers and desorption, and not additions or most other reverse steps, which may be faster.", "cycle": {"simulation": "rev-vdW-DF2's at 50 °C", "outcome": "growth, with solid AlCl3 favoured; the co-reactant by itself, from the clean face, goes on depositing its own metal", "its last cycle's balance for each Rh atom, to two figures, without traces but with side reactions, which an endless supply of gas can make huge": "1.1 AlH3(N(CH3)3)(g) + 0.5 [RhCl3]2(g) → 0.99 RhAl(s) + 1.1 N(CH3)3(g) + 0.18 H2(g) + 2.8 HCl(g)", "route": "One closed route along that cycle's net flows, for one unit of RhAl. Others run beside it, so its net reaction needn't be the balance.", "net": {"reaction": "AlH3(N(CH3)3)(g) + 1/2 [RhCl3]2(g) → RhAl(s) + N(CH3)3(g) + 3 HCl(g)", "electronic energy, and free energy at 200, 300 and 400 °C with each gas at 1 bar, in eV": {"rev-vdW-DF2": [-3.82, -5.3, -5.59, -5.88], "r²SCAN+rVV10": [-3.91, -5.38, -5.68, -5.97], "optB88-vdW": [-3.42, -4.9, -5.19, -5.48], "RPBE": [-3.93, -5.41, -5.7, -5.99]}, "agreement": "The functionals agree on the sign at 300 °C, where they differ by up to 0.51 eV, or 9% of its mean size.", "by_other_methods": {"about": "Enthalpy at 298 K, partly from measurement. The gases and the solid's free atoms are in each method, in Gaussians, with rev-vdW-DF2's vibrations. The atoms condense by their elements' measured enthalpies of sublimation (CRC Handbook, 2000), and a compound forms from its elements in rev-vdW-DF2. It has no spin–orbit coupling, whose lowering of a heavy atom would put deposition further downhill. No rate or simulation uses it. Against the tabulated enthalpies of 12 reductions of gaseous halides and oxides by H₂, the mean absolute error was 0.46 eV (20% of the mean size) in ωB97M-V, 0.55 (23%) in ωB97M(2) and 0.35 (15%) in CCSD(T). So ωB97M-V missed our pass mark (0.5 eV and 15%). On the 26 reactions by which the slabs' methods were checked, the mean absolute error was 0.72 eV (21% of the mean size) in ωB97M-V, 0.85 (25%) in ωB97M(2) and 0.32 (9.4%) in CCSD(T). On the 3 that burn ligands, the mean absolute error was 1.68 eV (2.7% of the mean size) in ωB97M-V, 1.68 (2.7%) in ωB97M(2) and 0.32 (2.1%) in CCSD(T) (on the 1 that gave a value). No scored case had Rh or Ir.", "enthalpy_at_25_°C_eV": {"CCSD(T)": -4.52, "ωB97M-V": -4.55, "ωB97M(2)": -4.24}}}, "doses": [{"dose": "RhCl3", "sum": "1/2 [RhCl3]2(g) + 2 Cl* + 3 H* → RhCl2* + 3 HCl(g)", "steps": [{"step": "[RhCl3]2(g) → 2 RhCl3*", "times": "1/2", "rev-vdW-DF2": [-7.37, 0.0, 3.6, 3.5, 3.3], "r²SCAN+rVV10": [-7.99, 0.0, 3.6, 3.5, 3.4], "optB88-vdW": [-7.3, 0.0, 3.6, 3.5, 3.3], "RPBE": [-4.77, 0.0, 2.7, 0.6, -0.9]}, {"step": "RhCl3* + H* → RhCl2* + HCl*", "times": "3", "note": "Its top isn't a converged saddle, but is held where a learned potential's was.", "rev-vdW-DF2": [0.59, 0.67, 5.7, 7.0, 8.0], "r²SCAN+rVV10": [0.86, 0.95, 2.8, 4.6, 5.9], "optB88-vdW": [0.53, 0.61, 6.3, 7.5, 8.4], "RPBE": [0.2, 0.37, 8.9, 9.7, 10.2], "log10_prefactor": 12.9}, {"step": "RhCl2* + Cl* → RhCl3*, with no saddle by assumption", "times": "2", "note": "Many starts of RhCl3* fell apart as they relaxed on the learned potential PET-MAD, so the simulation lets it split and rejoin with no saddle, beside any path that has one. DFT didn't test that.", "reaction_energy_eV": {"rev-vdW-DF2": 0.93, "r²SCAN+rVV10": 0.91, "optB88-vdW": 0.92, "RPBE": 0.97}}, {"step": "HCl* → HCl(g)", "times": "3", "rev-vdW-DF2": [0.25, 0.25, 11.3, 11.6, 11.9], "r²SCAN+rVV10": [0.26, 0.26, 11.2, 11.6, 11.8], "optB88-vdW": [0.28, 0.28, 10.9, 11.4, 11.6], "RPBE": [-0.01, 0.0, 13.0, 13.1, 13.1], "log10_prefactor": 13.9}]}, {"dose": "AlH3(N(CH3)3)", "sum": "AlH3(N(CH3)3)(g) + RhCl2* → RhAl(s) + N(CH3)3(g) + 2 Cl* + 3 H*", "steps": [{"step": "AlH3(N(CH3)3)(g) → AlH3(N(CH3)3)*", "rev-vdW-DF2": [-3.18, 0.0, 4.9, 4.9, 4.9], "r²SCAN+rVV10": [-3.62, 0.0, 4.9, 4.9, 4.9], "optB88-vdW": [-3.03, 0.0, 4.9, 4.9, 4.9], "RPBE": [-2.24, 0.0, 4.9, 4.9, 4.9]}, {"step": "AlH3(N(CH3)3)* → AlH2(N(CH3)3)* + H*", "rev-vdW-DF2": [-0.02, 0.06, 12.9, 13.0, 13.0], "r²SCAN+rVV10": [-0.01, 0.07, 12.9, 12.9, 13.0], "optB88-vdW": [0.0, 0.08, 12.7, 12.8, 12.9], "RPBE": [-0.02, 0.07, 12.9, 13.0, 13.0], "bonds_at_the_saddle": "Al–H 2.53 Å", "log10_prefactor": 13.5}, {"step": "AlH2(N(CH3)3)* → AlH(N(CH3)3)* + H*", "rev-vdW-DF2": [-0.12, 0.07, 12.7, 12.8, 12.9], "r²SCAN+rVV10": [-0.23, 0.08, 12.6, 12.7, 12.8], "optB88-vdW": [0.01, 0.09, 12.5, 12.6, 12.7], "RPBE": [-0.09, 0.07, 12.7, 12.8, 12.9], "bonds_at_the_saddle": "Al–H 2.63 Å", "log10_prefactor": 13.4}, {"step": "AlH(N(CH3)3)* → Al(N(CH3)3)* + H*", "rev-vdW-DF2": [-0.22, 0.03, 13.0, 13.1, 13.1], "r²SCAN+rVV10": [-0.21, 0.04, 13.0, 13.1, 13.1], "optB88-vdW": [-0.2, 0.05, 13.0, 13.1, 13.1], "RPBE": [-0.23, 0.03, 13.0, 13.1, 13.1], "bonds_at_the_saddle": "Al–H 2.42 Å", "log10_prefactor": 13.4}, {"step": "Al(N(CH3)3)* → Al* + N(CH3)3*", "rev-vdW-DF2": [0.44, 1.06, 2.7, 4.6, 5.9], "r²SCAN+rVV10": [0.62, 1.3, 0.2, 2.5, 4.1], "optB88-vdW": [0.38, 1.01, 3.3, 5.1, 6.3], "RPBE": [0.79, 1.06, 2.7, 4.6, 5.9], "bonds_at_the_saddle": "Al–N 3.48 Å", "log10_prefactor": 13.9}, {"step": "N(CH3)3* → N(CH3)3(g)", "rev-vdW-DF2": [1.03, 1.03, 6.7, 8.4, 9.5], "r²SCAN+rVV10": [1.13, 1.13, 5.6, 7.5, 8.8], "optB88-vdW": [1.12, 1.12, 5.7, 7.6, 8.8], "RPBE": [0.12, 0.12, 13.0, 13.1, 13.1], "log10_prefactor": 17.4}, {"step": "RhCl2* → RhCl* + Cl*", "rev-vdW-DF2": [0.22, 0.35, 9.3, 10.0, 10.4], "r²SCAN+rVV10": [0.18, 0.36, 9.3, 9.9, 10.4], "optB88-vdW": [0.2, 0.33, 9.6, 10.2, 10.6], "RPBE": [0.19, 0.33, 9.6, 10.2, 10.6], "bonds_at_the_saddle": "Rh–Cl 2.99 Å", "log10_prefactor": 13.1}, {"step": "RhCl* → Rh* + Cl*", "rev-vdW-DF2": [-0.08, 0.11, 11.4, 11.6, 11.8], "r²SCAN+rVV10": [-0.1, 0.11, 11.5, 11.7, 11.8], "optB88-vdW": [-0.09, 0.1, 11.5, 11.7, 11.8], "RPBE": [-0.07, 0.12, 11.4, 11.6, 11.7], "bonds_at_the_saddle": "Rh–Cl 2.81 Å", "log10_prefactor": 12.6}, {"step": "Rh* → Rh(s)", "reaction_energy_eV": {"rev-vdW-DF2": -1.04, "r²SCAN+rVV10": -1.07, "optB88-vdW": -0.93, "RPBE": -0.76}}, {"step": "Rh(s) + Al* → RhAl(s)", "reaction_energy_eV": {"rev-vdW-DF2": -1.54, "r²SCAN+rVV10": -1.76, "optB88-vdW": -1.51, "RPBE": -1.76}}]}]}, "competing_reactions": {"fastest_steps_of_each_reactant_and_ligand": {"RhCl3*": [{"step": "RhCl3* + Al* → RhCl2* + AlCl*", "note": "Its lowest proposed path had no saddle. Any further barrier is the height of a pose on that path over the lowest one.", "rev-vdW-DF2": [-1.7, 0.0, 13.0, 13.1, 13.1], "r²SCAN+rVV10": [-1.72, 0.0, 13.0, 13.1, 13.1], "optB88-vdW": [-1.74, 0.0, 13.0, 13.1, 13.1], "RPBE": [-2.14, 0.0, 13.0, 13.1, 13.1], "log10_prefactor": 13.1}, {"step": "RhCl3* → RhCl2* + Cl*", "rev-vdW-DF2": [-0.93, 0.08, 11.8, 11.9, 12.0], "r²SCAN+rVV10": [-0.91, 0.24, 10.1, 10.5, 10.8], "optB88-vdW": [-0.92, 0.06, 12.0, 12.1, 12.2], "RPBE": [-0.97, 0.05, 12.1, 12.2, 12.2], "bonds_at_the_saddle": "Rh–Cl 3.06 Å", "log10_prefactor": 12.6}, {"step": "RhCl3* + AlH3* → AlH3Cl* + RhCl2*", "note": "Its lowest proposed path had no saddle. Any further barrier is the height of a pose on that path over the lowest one.", "rev-vdW-DF2": [-1.14, 9.4, 9.9, 10.3], "r²SCAN+rVV10": [-1.05, 0.33, 8.7, 9.4, 9.8], "optB88-vdW": [-1.21, 0.28, 9.3, 9.9, 10.2], "RPBE": [-1.31, 0.4, 8.1, 8.8, 9.4], "log10_prefactor": 12.3}, {"step": "RhCl3* → RhCl3(g)", "rev-vdW-DF2": [4.64, 4.64, -30.7, -22.3, -16.4], "r²SCAN+rVV10": [4.97, 4.97, -34.2, -25.2, -18.9], "optB88-vdW": [4.6, 4.6, -30.3, -21.9, -16.1], "RPBE": [3.01, 3.01, -13.3, -7.9, -4.2], "log10_prefactor": 18.5}], "AlH3(N(CH3)3)*": [{"step": "AlH3(N(CH3)3)* → AlH2(N(CH3)3)* + H*", "values": "as above"}, {"step": "AlH3(N(CH3)3)* → AlH3* + N(CH3)3*", "rev-vdW-DF2": [0.31, 0.9, 5.1, 6.7, 7.8], "r²SCAN+rVV10": [0.36, 0.99, 4.2, 5.9, 7.1], "optB88-vdW": [0.31, 0.89, 5.2, 6.8, 7.9], "RPBE": [0.46, 0.81, 6.0, 7.4, 8.4], "bonds_at_the_saddle": "Al–N 3.93 Å", "log10_prefactor": 14.6}, {"step": "AlH3(N(CH3)3)* → AlH3(N(CH3)3)(g)", "rev-vdW-DF2": [3.18, 3.18, -16.0, -10.3, -6.3], "r²SCAN+rVV10": [3.62, 3.62, -20.8, -14.2, -9.6], "optB88-vdW": [3.03, 3.03, -14.4, -9.0, -5.2], "RPBE": [2.24, 2.24, -6.0, -2.0, 0.8], "log10_prefactor": 17.7}], "N(CH3)3*": [{"step": "N(CH3)3* → N(CH3)3(g)", "values": "as above"}, {"step": "N(CH3)3* → CH3N(CH2)CH3* + H*", "rev-vdW-DF2": [-0.01, 0.79, 5.5, 6.7, 7.6], "r²SCAN+rVV10": [-0.11, 0.76, 5.9, 7.1, 7.9], "optB88-vdW": [0.11, 0.93, 4.0, 5.5, 6.5], "RPBE": [0.23, 0.99, 3.4, 5.0, 6.1], "bonds_at_the_saddle": "C–H 1.53 Å", "log10_prefactor": 13.7}]}, "the_precursor_alone": {"about": "One dose and purge of the precursor on the clean face at 400 °C, in rev-vdW-DF2's simulation.", "gases_given_off_less_taken_up_per_nm2": {"Cl2(g)": 7500, "[RhCl3]2(g)": -2000, "RhCl3(g)": -1000, "AlCl3(g)": 7.5, "Cl(g)": 0.049}, "left_on_each_nm2": {"Cl*": 7.9, "Rh*": 0.53}, "doubt": "For its gases to leave at 400 °C, the model's crowding has to weaken their binding: Cl2's by at least 2.0 eV. On a real face they may stay, or react in another way.", "one_of_its_routes": "[RhCl3]2(g) → 2 Rh(s) + 3 Cl2(g)", "steps": [{"step": "[RhCl3]2(g) → 2 RhCl3*", "values": "as above"}, {"step": "RhCl3* → RhCl2* + Cl*, with no saddle by assumption", "times": "2", "note": "Many starts of RhCl3* fell apart as they relaxed on the learned potential PET-MAD, so the simulation lets it split and rejoin with no saddle, beside any path that has one. DFT didn't test that.", "reaction_energy_eV": {"rev-vdW-DF2": -0.93, "r²SCAN+rVV10": -0.91, "optB88-vdW": -0.92, "RPBE": -0.97}}, {"step": "RhCl2* → RhCl* + Cl*", "times": "2", "values": "as above"}, {"step": "RhCl* → Rh* + Cl*", "times": "2", "values": "as above"}, {"step": "2 Cl* → Cl2(g)", "times": "3", "note": "No minimum was found for Cl2*, whose pieces stand for it.", "rev-vdW-DF2": [4.26, 4.26, -29.3, -21.6, -16.1], "r²SCAN+rVV10": [4.77, 4.77, -34.7, -26.0, -19.9], "optB88-vdW": [4.27, 4.27, -29.4, -21.6, -16.2], "RPBE": [3.41, 3.41, -20.3, -14.1, -9.8], "log10_prefactor": 15.9}, {"step": "Rh* → Rh(s)", "times": "2", "values": "as above"}]}, "by_thermodynamics": {"about": "Each reactant's most favourable overall reaction by itself or with the film, whatever its rate, among the calculated solids and this network's gases, by rev-vdW-DF2's free energy at 300 °C.", "RhCl3": {"reaction": "2 RhAl(s) + [RhCl3]2(g) → 2 AlCl3(s) + 4 Rh(s)", "electronic energy, and free energy at 200, 300 and 400 °C with each gas at 1 bar, in eV": {"rev-vdW-DF2": [-7.65, -6.23, -5.95, -5.68], "r²SCAN+rVV10": [-7.71, -6.3, -6.02, -5.75], "optB88-vdW": [-8.08, -6.66, -6.38, -6.11], "RPBE": [-4.9, -3.49, -3.21, -2.94]}, "agreement": "The functionals agree on the sign at 300 °C, where they differ by up to 3.17 eV, or 59% of its mean size."}, "AlH3(N(CH3)3)": {"reaction": "AlH3(N(CH3)3)(g) → AlN(s) + 3 CH4(g)", "electronic energy, and free energy at 200, 300 and 400 °C with each gas at 1 bar, in eV": {"rev-vdW-DF2": [-4.87, -5.97, -6.21, -6.44], "r²SCAN+rVV10": [-5.29, -6.39, -6.63, -6.86], "optB88-vdW": [-4.94, -6.04, -6.27, -6.5], "RPBE": [-4.98, -6.09, -6.32, -6.55]}, "agreement": "The functionals agree on the sign at 300 °C, where they differ by up to 0.42 eV, or 7% of its mean size."}}, "decomposition_in_the_gas": {"method": "Single points in Gaussian bases in our DFT code, on PBE0-D3(BJ) structures, for the single steps that a search with the learned potential OrbMol-v2 found likeliest. Saddles have transition-state theory's rates, and bonds that break without one a ceiling, from rejoining at every collision. The rates are for 10 Pa of the vapour in 100 Pa of N2, and are forward ones alone, so less is lost where the products rejoin. Surfaces, chains and routes of several steps aren't counted, and can be far faster. Against 5 measured rates of silanes' and aluminium alkyls' eliminations at high pressure, the rates were off by a mean factor of 18.1 in ωB97M-V, 19.8 in PBE0-D3(BJ) and 86.0 in r²SCAN-D4. As free-energy barriers, in ωB97M-V, 8 differences between them of over 0.2 eV (0.68 on average) were 29% off, and 100% had the right sign. So ωB97M-V missed our pass mark (tenfold, with differences under 50% off and 85% right in sign). No transition metal's rate was checked, nor the slowing at low pressure. These rates aren't in the simulation.", "RhCl3": {"fastest_at_400_°C": "RhCl3 → RhCl2 + Cl", "doubts": ["These are the rates of the route through single RhCl3 alone, and neither the vapour's rate nor a ceiling on it: at 300 °C it's mostly oligomers, which may decompose far faster by themselves.", "Some of these results are doubtful; see the notes after them."], "log10 of the calculated channels' forward rate per second at 200, 300 and 400 °C": {"ωB97M-V": [-12.2, -7.0, -3.5], "PBE0-D3(BJ)": [-12.3, -7.2, -3.6], "r²SCAN-D4": [-15.4, -9.7, -5.8], "ωB97M(2)": [-15.4, -9.7, -5.7], "CCSD(T)": [-13.5, -8.1, -4.4]}, "notes_on_the_results": {"doubts": ["The splitting of Rh2Cl6 isn't counted as decomposition. In ωB97M-V, under 0.1% of the formula units in 10 Pa are single RhCl3 at 100 °C, and 17.1% at 400 °C. The total lacks their reactions with each other, and the oligomers' own channels.", "The fastest channel, RhCl3 → RhCl2 + Cl, needs a change of spin, so its real rate may be lower by many powers of ten."]}}, "AlH3(N(CH3)3)": {"fastest_at_400_°C": "AlH3(N(CH3)3) → AlH3 + N(CH3)3", "log10 of a ceiling on the calculated channels' forward rate per second at 200, 300 and 400 °C": {"ωB97M-V": [2.3, 4.2, 5.3], "PBE0-D3(BJ)": [2.3, 4.2, 5.3], "r²SCAN-D4": [2.0, 4.1, 5.2], "ωB97M(2)": [2.2, 4.2, 5.3], "CCSD(T)": [2.1, 4.1, 5.3]}}}}, "simulated_growth": {"about": "Simulated every 25 °C. Growth is the metal's atoms a nm² in the last cycle, and counts from 0.15. It's unlimited, as in chemical vapour deposition, if it's over 30 or if a dose of the precursor by itself still deposits over a quarter as much after 200 to 1,900 s of it, on the shared steps, which lack any traps or routes that this cycle's add. That deposit may then still be changing, by tenfold or more. What one reactant deposits otherwise is named at about that share, and etching is a net loss of the metal. Such rates assume an endless supply of gas. Self-limited growth needn't be saturated, since the cycle may clear the residues that stop a reactant by itself. A window is where growth is self-limited, the metal's share of the deposit is within 9 at.% of the film's, the precursor doesn't go on depositing with its residues, and no foreign solid is named. One is named only if it's favoured at the end of every dose (in unlimited growth, of the precursor's), among the elements and the incomplete set of compounds, nearly all binary, that were calculated. The face also has to hold over one atom a nm² of each of its foreign elements, even if only in whole ligands, so a solid may be favoured within a window too. Of several, the one that gains most for each of its atoms is named, though another may be more stable. Where the cycles swing, and no solid passes that test in all of them, one that passes it in over half of them is named. All four functionals put every checked deposition from a halide, a carbonyl or RuO4 too far uphill, by about half of its enthalpy's mean size, so a lack of growth, or etching, may be false even where they agree.", "doubt": "Any metal from the precursor by itself grows at this compound face's rates, though it would soon cover the face, so such growth may be false. AlCl or AlCl3 leaves as fast as its vapour pressure in the model allows at 175 °C in rev-vdW-DF2; 50 to 75 and 150 to 175 °C in optB88-vdW. That rate is an upper bound, and the pressure can be several powers of ten off, so any etching, onset or end of growth there is unsure. In rev-vdW-DF2, if it is as volatile as RhI3, RhCl3's dose is over 10,000 times its vapour pressure at 50 to 575 °C, so it would probably just condense there. The model doesn't let it, so any growth there may be false. At 75 to 100 °C in rev-vdW-DF2; 75 and 150 °C in optB88-vdW; 75 °C in RPBE the cycles don't settle, but swing, and their mean is given. Such swings need the model's uniform layer, and may not be real. In rev-vdW-DF2 at 100 to 125 and 250 °C a dose converts or removes nearly all of the main solid in the one layer within reach, so with a deeper reach it might go on. Near or below the simulated amounts of Cl*, DFT's layers rebuild the face or react, so their saturation is unsure, and a real face may go on reacting.", "rev-vdW-DF2": {"outcomes": {"50 °C": "growth, with solid AlCl3 favoured; the co-reactant by itself, from the clean face, goes on depositing its own metal", "75 °C": "growth, with solid C favoured; the co-reactant by itself, from the clean face, goes on depositing its own metal", "100 °C": "growth, off the film's composition, with solid C favoured; a dose converts or removes nearly all of the main solid within reach, so the amounts may depend on that assumed depth; the co-reactant by itself, from the clean face, goes on depositing its own metal", "125 °C": "the cycles deposit an excess of the co-reactant's metal, off the film's composition, with solid C favoured; a dose converts or removes nearly all of the main solid within reach, so the amounts may depend on that assumed depth; the co-reactant by itself, from the clean face, goes on depositing its own metal", "150 to 175 °C": "the cycles deposit an excess of the co-reactant's metal, off the film's composition, with solid C favoured; the co-reactant by itself, from the clean face, goes on depositing its own metal", "200 to 225 °C": "unlimited growth, off the film's composition, with solid C favoured; the co-reactant by itself, from the clean face, goes on depositing its own metal", "250 °C": "unlimited growth, off the film's composition, with solid C favoured; a dose converts or removes nearly all of the main solid within reach, so the amounts may depend on that assumed depth; the co-reactant by itself, from the clean face, goes on depositing its own metal", "275 to 650 °C": "unlimited growth, off the film's composition, with solid C favoured; the co-reactant by itself, from the clean face, goes on depositing its own metal"}, "°C": [100, 150, 200, 250, 300, 350, 400], "Rh in a cycle": [4.6, 2.8, 3.2, 26, 93, 550, 3400], "Al in a cycle": [8.8, 630, 17000, 190000, 1400000, 7000000, 11000000], "Rh from the precursor alone": [0.021, 0.079, 0.93, 15, 150, 1000, 5000], "atoms from AlH3(N(CH3)3) alone, in one dose after a long exposure of the clean face": [24, 970, 18000, 190000, 1400000, 7000000, 11000000], "where_the_layer_swings_from_cycle_to_cycle_so_that_the_last_ones'_mean_is_given": "75 to 125 °C"}, "r²SCAN+rVV10": {"outcomes": {"50 °C": "no growth of RhAl, with solid AlCl3 favoured", "75 to 100 °C": "no growth of RhAl", "125 to 150 °C": "growth; the co-reactant by itself, from the clean face, goes on depositing its own metal", "175 °C": "growth, off the film's composition, with solid C favoured; the co-reactant by itself, from the clean face, goes on depositing its own metal", "200 to 300 °C": "the cycles deposit an excess of the co-reactant's metal, off the film's composition, with solid C favoured; a dose converts or removes nearly all of the main solid within reach, so the amounts may depend on that assumed depth; the co-reactant by itself, from the clean face, goes on depositing its own metal", "325 °C": "unlimited growth, off the film's composition, with solid C favoured; a dose converts or removes nearly all of the main solid within reach, so the amounts may depend on that assumed depth; the co-reactant by itself, from the clean face, goes on depositing its own metal", "350 to 650 °C": "unlimited growth, off the film's composition, with solid C favoured; the co-reactant by itself, from the clean face, goes on depositing its own metal"}, "°C": [100, 150, 200, 250, 300, 350, 400], "Rh in a cycle": [0.033, 1.1, 5.4, 20, 22, 41, 160], "Al in a cycle": [0.029, 1.1, 48, 940, 11000, 82000, 470000], "Rh from the precursor alone": [0, 0.029, 0.019, 0.38, 4.6, 42, 260], "atoms from AlH3(N(CH3)3) alone, in one dose after a long exposure of the clean face": [0, 1.8, 53, 970, 11000, 82000, 470000], "where_the_layer_swings_from_cycle_to_cycle_so_that_the_last_ones'_mean_is_given": "150 °C", "at_100_°C_where_the_cycles_give_no_growth": {"left_on_each_nm2": {"Al(N(CH3)3)*": 3.5, "Cl*": 2.5, "RhCl2*": 1.6, "RhCl3*": 0.76}, "most_limiting_step": "Al(N(CH3)3)* → Al* + N(CH3)3*, in the dose and purge of AlH3(N(CH3)3). Its barrier on the bare face is 1.30 eV. Made ten times faster both ways, it raises the growth a few cycles later from 0.033 to 0.12, the most of 13 tried that pile up no residue. Over the last 20 of 200 more cycles the mean growth is 0.17 with that haste, and 0.034 without."}}, "optB88-vdW": {"outcomes": {"50 °C": "growth, with solid AlCl3 favoured; the co-reactant by itself, from the clean face, goes on depositing its own metal", "75 °C": "growth, with solid C favoured; the co-reactant by itself, from the clean face, goes on depositing its own metal", "100 to 125 °C": "no growth of RhAl, with solid C favoured; the co-reactant by itself, from the clean face, goes on depositing its own metal", "150 °C": "the cycles deposit an excess of the co-reactant's metal, off the film's composition, with solid C favoured; a dose converts or removes nearly all of the main solid within reach, so the amounts may depend on that assumed depth; the co-reactant by itself, from the clean face, goes on depositing its own metal", "175 to 200 °C": "the cycles deposit an excess of the co-reactant's metal, off the film's composition, with solid C favoured; the co-reactant by itself, from the clean face, goes on depositing its own metal", "225 °C": "unlimited growth, off the film's composition, with solid C favoured; the co-reactant by itself, from the clean face, goes on depositing its own metal", "250 to 275 °C": "unlimited growth, off the film's composition, with solid C favoured; a dose converts or removes nearly all of the main solid within reach, so the amounts may depend on that assumed depth; the co-reactant by itself, from the clean face, goes on depositing its own metal", "300 to 650 °C": "unlimited growth, off the film's composition, with solid C favoured; the co-reactant by itself, from the clean face, goes on depositing its own metal"}, "°C": [100, 150, 200, 250, 300, 350, 400], "Rh in a cycle": [0, 2.5, 3.0, 24, 68, 440, 2700], "Al in a cycle": [0, 870, 52000, 610000, 3900000, 11000000, 11000000], "Rh from the precursor alone": [0, 0.02, 0.48, 8.3, 89, 640, 3200], "atoms from AlH3(N(CH3)3) alone, in one dose after a long exposure of the clean face": [120, 4000, 65000, 610000, 3900000, 11000000, 11000000], "earlier_cycles_that_did_grow_where_the_last_doesn't,_if_ten_or_more": {"100 °C": 36}, "where_the_layer_swings_from_cycle_to_cycle_so_that_the_last_ones'_mean_is_given": "75 and 150 °C"}, "RPBE": {"outcomes": {"50 °C": "growth, with solid AlCl3 favoured; the co-reactant by itself, from the clean face, goes on depositing its own metal", "75 °C": "growth; the co-reactant by itself, from the clean face, goes on depositing its own metal", "100 °C": "growth, off the film's composition; the co-reactant by itself, from the clean face, goes on depositing its own metal", "125 to 150 °C": "the cycles deposit an excess of the co-reactant's metal, off the film's composition; a dose converts or removes nearly all of the main solid within reach, so the amounts may depend on that assumed depth; the co-reactant by itself, from the clean face, goes on depositing its own metal", "175 to 225 °C": "unlimited growth, off the film's composition; a dose converts or removes nearly all of the main solid within reach, so the amounts may depend on that assumed depth; the co-reactant by itself, from the clean face, goes on depositing its own metal", "250 to 275 °C": "unlimited growth, off the film's composition; the co-reactant by itself, from the clean face, goes on depositing its own metal", "300 to 475 °C": "unlimited growth, off the film's composition, with solid C favoured; the co-reactant by itself, from the clean face, goes on depositing its own metal", "500 to 650 °C": "unlimited growth, off the film's composition; the co-reactant by itself, from the clean face, goes on depositing its own metal"}, "°C": [100, 150, 200, 250, 300, 350, 400], "Rh in a cycle": [11, 21, 53, 270, 1000, 3400, 10000], "Al in a cycle": [17, 990, 19000, 200000, 1400000, 7100000, 11000000], "Rh from the precursor alone": [0.064, 2.1, 33, 250, 1300, 4900, 14000], "atoms from AlH3(N(CH3)3) alone, in one dose after a long exposure of the clean face": [26, 1000, 19000, 200000, 1400000, 7100000, 11000000], "still_changing_in_the_last_cycle": "300 °C", "where_the_layer_swings_from_cycle_to_cycle_so_that_the_last_ones'_mean_is_given": "75 °C"}, "rev-vdW-DF2, if every adsorbate crowds every other": {"50 °C": "no growth of RhAl, with solid AlCl3 favoured; the co-reactant by itself, from the clean face, goes on depositing its own metal", "75 to 125 °C": "no growth of RhAl; the co-reactant by itself, from the clean face, goes on depositing its own metal", "150 °C": "the cycles deposit an excess of the co-reactant's metal, off the film's composition; the co-reactant by itself, from the clean face, goes on depositing its own metal", "175 to 225 °C": "unlimited growth, off the film's composition; the co-reactant by itself, from the clean face, goes on depositing its own metal", "250 to 275 °C": "unlimited growth, off the film's composition; a dose converts or removes nearly all of the main solid within reach, so the amounts may depend on that assumed depth; the co-reactant by itself, from the clean face, goes on depositing its own metal", "300 to 650 °C": "unlimited growth, off the film's composition; the co-reactant by itself, from the clean face, goes on depositing its own metal"}, "rev-vdW-DF2, if a metal atom can join or leave the film with one halogen, as at a kink": {"50 °C": "growth, with solid AlCl3 favoured; the co-reactant by itself, from the clean face, goes on depositing its own metal", "75 °C": "growth, with solid C favoured; the co-reactant by itself, from the clean face, goes on depositing its own metal", "100 °C": "growth, off the film's composition, with solid C favoured; the co-reactant by itself, from the clean face, goes on depositing its own metal", "125 °C": "the cycles deposit an excess of the co-reactant's metal, off the film's composition, with solid C favoured; a dose converts or removes nearly all of the main solid within reach, so the amounts may depend on that assumed depth; the co-reactant by itself, from the clean face, goes on depositing its own metal", "150 to 175 °C": "the cycles deposit an excess of the co-reactant's metal, off the film's composition, with solid C favoured; the co-reactant by itself, from the clean face, goes on depositing its own metal", "200 to 650 °C": "unlimited growth, off the film's composition, with solid C favoured; the co-reactant by itself, from the clean face, goes on depositing its own metal"}}, "one_simulated_cycle": {"about": "Cycle 100 of rev-vdW-DF2's simulation at 50 °C, on each nm². Only the largest amounts are given.", "doses": [{"dose": "RhCl3", "gases_given_off_less_taken_up": {"HCl(g)": 0.59, "[RhCl3]2(g)": -0.11}, "left_after_its_purge": {"Cl*": 7.5, "Al(N(CH3)3)*": 3.4, "RhCl2*": 0.2}, "change_in_solids": {}}, {"dose": "AlH3(N(CH3)3)", "gases_given_off_less_taken_up": {"AlH3(N(CH3)3)(g)": -0.23, "N(CH3)3(g)": 0.23, "H2(g)": 0.038, "HCl(g)": 0.015, "AlCl3(g)": 0.0092, "AlHCl2(g)": 0.0068}, "left_after_its_purge": {"Cl*": 7.8, "Al(N(CH3)3)*": 3.4, "H*": 0.59}, "change_in_solids": {"RhAl(s)": 0.21}}]}, "simulated_window_up_to_400_°C": {"rev-vdW-DF2": "none", "r²SCAN+rVV10": "none", "optB88-vdW": "none", "RPBE": "none", "agreement": "No functional has one.", "rev-vdW-DF2, if every adsorbate crowds every other": "none", "rev-vdW-DF2, if a metal atom can join or leave the film with one halogen, as at a kink": "none"}}